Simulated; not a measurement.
{"formula": "Tl3La2UTe6", "space_group": "C2/m", "property": "refractive index and optical absorption", "method": {"name": "r²SCAN+rVV10 by independent particles, moved to HSE06's gap, without excitons, local fields, phonons or spin–orbit coupling", "program": "dft", "known_error": "We have no test on magnets, and in our tests on 54 other crystals with direct gaps over 1.2 eV, it missed the refractive index measured below the gap by 3% on average."}, "notes": ["Spin–orbit coupling, which is left out, splits a partly filled f shell, and may change the gap and this spectrum markedly.", "The onsets share the error of HSE06's gap. We have no test on such magnets, and in our tests on four magnetic dioxides of actinides HSE06 missed the measured gap by 0.3 eV on average.", "The remaining notes are on the crystal's structure and ground state.", "A partly filled 5f shell has several states in r²SCAN, and a calculation can end in one that is up to 0.1 eV per atom above the lowest, with another gap and another ranking of the magnetic orders.", "The ground state's moments on uranium are the spins alone, without the orbital moments that spin–orbit coupling brings. The real moments on uranium, and their order, may be quite different, or they may vanish.", "With moments on an open 5f shell, the gap in r²SCAN+rVV10 was typically one to two thirds of HSE06's in our tests, both without spin–orbit coupling, which may narrow them.", "With spin–orbit coupling a gap in r²SCAN+rVV10 is usually too narrow, so it needn't be nearer the real one than the gap without.", "r²SCAN+rVV10 can choose the wrong magnetic order, or give one to a crystal that really has none."], "caution": "Some of these results are doubtful; see the notes after them.", "values": {"refractive_index_at_long_wavelengths": 2.95, "electronic_permittivity": 8.69, "refractive_index_at_589_nm": 3.01, "refractive_index_at_589_nm_by_polarisation": {"at 41° from b": 2.89, "at 41° from a": 2.94, "perpendicular to the ab plane": 3.18}, "birefringence_at_long_wavelengths": 0.107, "birefringence_at_589_nm": 0.289, "abbe_number": null, "onset_of_direct_absorption_at_1_per_μm_eV": 1.38, "onset_above_band_gap_eV": 0.03, "onset_of_direct_absorption_at_10_per_μm_eV": 3.12, "direct_absorption_at_589_nm_per_μm": 3.2, "efficiency_of_an_ideal_solar_cell_0.5_μm_thick_by_direct_absorption_percent": 32.3}, "structure": {"cell": {"a": 7.96, "b": 13.787, "c": 8.483, "beta": 108.22}, "sites": [["Tl", "2a", 0, 0, 0], ["Tl", "4g", 0, 0.3323, 0], ["La", "4h", 0, 0.1665, 0.5], ["U", "2d", 0, 0.5, 0.5], ["Te", "4i", 0.247, 0, 0.7253], ["Te", "8j", 0.2387, 0.3358, 0.7237]], "relaxed_in": "r²SCAN+rVV10", "starting_structure": "a calculated one from the Alexandria database"}, "ground_state": {"method": "r²SCAN+rVV10", "program": "dft", "energy_above_hull_meV_per_atom": 1, "magnetic_order": "antiferromagnetic"}, "notes_on_the_results": {"notes": ["Every transition is moved up by 0.52 eV, which makes the least direct gap 1.35 eV, as in HSE06. That is also its band gap.", "The transition across r²SCAN+rVV10's least direct gap is weak: its Kane energy 2|p|²/m is 0.11 eV, as a mean over polarisations. The first transition at that point whose mean Kane energy is 1 eV or more lies 2.09 eV higher.", "Some polarisation reaches 1 per μm at 1.36 eV, and at 1.72 eV all of them do, a spread of 0.36 eV. The first polarisation lies at 40° from a and the last perpendicular to the ab plane, 87° apart.", "Up to 8 eV, the mean ε₂, smoothed by 0.1 eV, has peaks of 2.6 at 1.6 eV and 18 at 4.9 eV.", "Light of 589 nm lies above the direct gap, so the index there is the real part of a complex one, which we haven't tested and which can change fast with the wavelength. The mean index rises by 0.2205 from 656 to 486 nm, for an Abbe number of 9.1, which doesn't count, since the crystal absorbs at or near those wavelengths.", "Sunlight (AM1.5G) offers 34.7 mA/cm² above the band gap of 1.35 eV, of which a film 500 nm thick on a mirror, with no reflection at its front, absorbs 33.3. With only the radiative loss of a perfect absorber with that gap, a film's efficiency would be 32.3%.", "In a magnet one shift for all transitions is crude, and those within an ion's own shell, which colour many such crystals, are missing. Its magnetic order, with its orbitals, has less symmetry than the given structure, and so adds to any difference between polarisations. Domains, or warmth, would average that part out. With Tl and uranium, spin–orbit coupling could lower the edge by anything from almost nothing to about 1.2 eV, and no value from this spectrum is corrected for that. If p, d or f levels of Tl, uranium and Te form a band edge, spin–orbit coupling mixes them, which can brighten a weak or forbidden transition, though not one that parity forbids, and can shrink the spread between polarisations. r²SCAN+rVV10 misplaces the f levels of La and uranium, so the transitions from or to them are unreliable.", "The remaining notes are on the crystal's structure and ground state.", "The ground state's band edges weren't searched for again with spin–orbit coupling, so its gap with that may be too wide."]}, "run_times": {"this_property": ["HSE06 single point with band energies, 2 runs (24 atoms, 8 k-points, bands at 5 k-points, spin-polarised): 25 to 41 min each on 32 vCPUs (Intel Xeon).", "PBEsol+U single point (24 atoms, 4 k-points, spin-polarised): 6.1 min on 16 vCPUs (Intel Xeon).", "PBEsol+U single point (24 atoms, 4 k-points, spin-polarised): 30 s on 4 vCPUs (Intel Xeon).", "PBEsol+U search for the lowest filling of the orbitals (24 atoms, 4 k-points, spin-polarised, light settings): 18 min on 4 vCPUs (Intel Xeon).", "r²SCAN+rVV10 single point with independent-particle optics, with its SCF unconverged, 4 runs (24 atoms, 48 k-points, spin-polarised): from 17 min to 46 min (both of those: 221 empty bands) on 16 vCPUs (Intel Xeon), summing to 1.9 h.", "r²SCAN+rVV10 single point with independent-particle optics, 2 runs (24 atoms, 48 k-points, spin-polarised): 31 min (1 k-point for the optics, 113 empty bands) and 83 min (221 empty bands, k·p interpolation between the k-points) on 32 vCPUs (Intel Xeon).", "Together these used 129 vCPU-hours."]}}